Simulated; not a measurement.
{"formula": "Na3Ni5O10", "space_group": "P-1", "property": "effective masses", "method": {"name": "r²SCAN+U without spin–orbit coupling or phonons, as the bare bands' conductivity masses, averaged over each edge's carriers at 300 K", "program": "The DFT code and BoltzTraP2 26.3.1"}, "notes": ["A carrier's mass is the harmonic mean over directions.", "The distance to the next band is the least at one k-point, among the states within 0.1 eV of the edge.", "The moments are held in their order, which a real crystal may have lost at 300 K. Another order, even of nearly the same energy, can halve or double a heavy mass.", "Values are capped at 50 mₑ. A heavier mass is only rough, and the interpolation's noise can make it far too light.", "These masses can depend strongly on the U, and with the same U two codes differed by a quarter in one of our tests. Real carriers in such a crystal may hop as small polarons, which are left out.", "The remaining notes are on the crystal's structure and ground state.", "In our tests on oxides, the gap in r²SCAN with a U missed measured ones by 0.5 eV on average, and was about as often too wide as too narrow.", "r²SCAN+U can choose the wrong magnetic order, or give one to a crystal that really has none."], "caution": "Some of these results are doubtful; see the notes after them.", "values": {"electron_mass_mₑ": 2.5, "electron_masses_by_direction_mₑ": {"at 22° from [1−1−1]": 1.4, "at 24° from [111]": 3.4, "at 16° from [01−1]": 5.8}, "electron_density_of_states_mass_mₑ": 3.7, "effective_density_of_conduction_states_at_300_K_per_cm3": 1.8e+20, "distance_to_the_next_conduction_band_of_its_spin_eV": 0.04, "hole_mass_mₑ": 28, "hole_masses_by_direction_mₑ": {"at 24° from [110]": 15, "at 10° from [1−1−1]": 36, "at 5° from [1−11]": "over 50"}, "hole_density_of_states_mass_mₑ": 17, "effective_density_of_valence_states_at_300_K_per_cm3": 1.7e+21, "distance_to_the_next_valence_band_of_its_spin_eV": 0.07}, "structure": {"cell": {"a": 4.853, "b": 6.358, "c": 6.946, "alpha": 110.41, "beta": 96.07, "gamma": 103.87}, "sites": [["Na", "1a", 0, 0, 0], ["Na", "2i", 0.2052, 0.3973, 0.3883], ["Ni", "1c", 0, 0.5, 0], ["Ni", "2i", 0.199, 0.9004, 0.4032], ["Ni", "2i", 0.3969, 0.2966, 0.7978], ["O", "2i", 0.081, 0.3898, 0.702], ["O", "2i", 0.0865, 0.9747, 0.6629], ["O", "2i", 0.2866, 0.8083, 0.1349], ["O", "2i", 0.2919, 0.3749, 0.0607], ["O", "2i", 0.4892, 0.2049, 0.5259]], "relaxed_in": "r²SCAN+U (U = 2.4 eV on Ni)", "starting_structure": "a calculated one from the Materials Project"}, "ground_state": {"method": "r²SCAN+U", "program": "dft", "energy_above_hull_meV_per_atom": 15, "magnetic_order": "antiferromagnetic", "kind_of_order_is_decided_in_this_method": false}, "notes_on_the_results": {"notes": ["Holes: 15.3 mₑ at 24° from [110], 35.6 at 10° from [1−1−1] and 65 at 5° from [1−11], with a harmonic mean of 27.6. Their density-of-states mass, with all bands and valleys, is 16.6 mₑ. At the edge's own wavevector, the next band of its spin lies 0.13 eV lower. Among the states within 0.1 eV of the edge, that vertical distance falls to about 0.07 eV.", "The gap of these bands, 0.74 eV, is well under HSE06's, 2.11, but HSE06 can overstate the gaps of such compounds, so either may be the nearer.", "The magnetic cell is twice as large as the crystal's primitive cell. That folds the bands, so the next band can be the same one, brought from another wavevector.", "The remaining notes are on the crystal's structure and ground state.", "The magnetic order is undecided, since the lowest states are too close to rank with confidence.", "The gap depends on the order: in r²SCAN+U and on the same k-points, another state, with a net moment of 1.0 μB per formula unit, has a gap that is 0.09 eV narrower."], "on_the_method": {"known_error": "We have no test on magnets or on bands as narrow as its holes', whose masses depend strongly on the functional and the U, and whose real carriers often hop as small polarons."}}, "run_times": {"this_property": ["r²SCAN+U single point with band energies, 6 runs (36 atoms, 120 k-points, spin-polarised): from 67 s (bands at 2 k-points) to 7.0 min (bands at 320 k-points) on 16 vCPUs (Intel Xeon), summing to 26 min.", "BoltzTraP2, band interpolation and Boltzmann transport (36 atoms, 16 bands, 594 irreducible k-points): 15 s on 4 vCPUs (AMD EPYC).", "Together these used 6.9 vCPU-hours."]}}